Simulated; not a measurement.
{"material": "amorphous Ta₀.₉Zr₀.₁O₂.₄₅ on 4H-SiC", "family": "amorphous insulators on GaN and silicon carbide", "design": {"channel": "4H-SiC", "host": "Ta", "guest": "Zr", "share": 0.1, "nitrogen": 0}, "what": "one periodic stack of amorphous Ta₀.₉Zr₀.₁O₂.₄₅ and 4H-SiC(0001), with two interfaces", "formula": "Ta24Zr3C120H24O78Si120", "method": "Quenched from the melt with the learned potential PET-MAD, and partly relaxed in r²SCAN with the channel's inner planes held. The barriers use this stack's line-up, HSE06 edges for the channel, and dielectric-dependent PBE0 edges for the vibrating glass. The channel is two mirrored halves, whose backs are capped with hydrogen and face each other across a gap.", "check_against_measurements": {"summary": "Barriers for holes were compared with 18 photoemission values from three groups, mostly of simple oxides on GaN. A change of insulator within one group's values was 0.63 eV off, against 1.03 eV for predicting no change, but among the metal oxides alone it was hardly better than predicting no change. Barriers for electrons failed the same check (1.6 eV off, no better than no change), and oxynitrides, the interface's own dipole and the other properties are unchecked.", "properties": {"barrier for holes": {"bar": "missed, with an error in a change of 0.63 eV, where 0.5 was allowed and predicting no change gives 1.03", "least_change_taken_as_resolved": "0.65 eV"}}, "failed": {"barrier for electrons": "an error in a change of 1.63 eV, against a bar of 0.50 and 1.60 for predicting no change"}}, "caveats": ["The hybrid's gaps of these glasses can miss those of real films by about 2 eV either way. Silica's is 9.9 eV against a measured 8.9 (Afanas'ev and Stesmans, 2000), and MgO's barriers on GaN are 2.3 eV for holes and 0.1 for electrons, against a measured 1.2 and 2.8 (Supardan and colleagues, 2019)."], "caution": "Some of these results are doubtful; see the notes after them.", "quench_ps": 13.8, "barriers_ev": {"electrons": 0.015, "holes": 2.47}, "r2scan_gap_at_one_k_point_ev": 2.38, "largest_force_left_ev_angstrom": 0.093, "structure_from_learned_potential": {"lattice_angstrom": [[9.228, 5.328, 0.0], [-9.228, 5.328, 0.0], [0.0, 0.0, 45.692]], "sites_fractional": [["Si", 0.0039, 0.5031, 0.5993], ["Si", 0.1703, 0.8367, 0.6007], ["Si", 0.9962, 0.0012, 0.6007], ["Si", 0.169, 0.3363, 0.5998], ["Si", 0.3341, 0.6699, 0.5997], ["Si", 0.3327, 0.1703, 0.6], ["Si", 0.5021, 0.5018, 0.5996], ["Si", 0.6679, 0.8366, 0.5997], ["Si", 0.4988, 0.0016, 0.6], ["Si", 0.669, 0.3375, 0.5995], ["Si", 0.8328, 0.6695, 0.5996], ["Si", 0.8336, 0.1719, 0.5997], ["C", 0.1682, 0.6697, 0.5857], ["C", 0.3337, 0.0039, 0.5862], ["C", 0.1647, 0.1676, 0.5866], ["C", 0.3354, 0.503, 0.5863], ["C", 0.5005, 0.8355, 0.5863], ["C", 0.5011, 0.335, 0.5859], ["C", 0.6666, 0.6689, 0.5856], ["C", 0.8329, 0.004, 0.586], ["C", 0.6657, 0.1689, 0.5863], ["C", 0.8363, 0.5036, 0.586], ["C", 0.0016, 0.836, 0.5871], ["C", 0.0026, 0.3358, 0.5858], ["Si", 0.1668, 0.6672, 0.5447], ["Si", 0.3333, 0.0008, 0.545], ["Si", 0.1659, 0.1665, 0.545], ["Si", 0.3337, 0.5006, 0.5448], ["Si", 0.5, 0.8336, 0.5449], ["Si", 0.5002, 0.3333, 0.5447], ["Si", 0.6664, 0.6669, 0.5446], ["Si", 0.8333, 0.0008, 0.5448], ["Si", 0.6661, 0.1668, 0.5449], ["Si", 0.834, 0.5008, 0.5447], ["Si", 0.0004, 0.8338, 0.5453], ["Si", 0.0006, 0.3335, 0.5447], ["C", 0.1667, 0.5, 0.531], ["C", 0.3333, 0.8333, 0.531], ["C", 0.1667, 1.0, 0.531], ["C", 0.3333, 0.3333, 0.531], ["C", 0.5, 0.6667, 0.531], ["C", 0.5, 0.1667, 0.531], ["C", 0.6667, 0.5, 0.531], ["C", 0.8333, 0.8333, 0.531], ["C", 0.6667, 1.0, 0.531], ["C", 0.8333, 0.3333, 0.531], ["C", 0.0, 0.6667, 0.531], ["C", 0.0, 0.1667, 0.531], ["Si", 0.1667, 0.5, 0.4895], ["Si", 0.3333, 0.8333, 0.4895], ["Si", 0.1667, 1.0, 0.4895], ["Si", 0.3333, 0.3333, 0.4895], ["Si", 0.5, 0.6667, 0.4895], ["Si", 0.5, 0.1667, 0.4895], ["Si", 0.6667, 0.5, 0.4895], ["Si", 0.8333, 0.8333, 0.4895], ["Si", 0.6667, 1.0, 0.4895], ["Si", 0.8333, 0.3333, 0.4895], ["Si", 0.0, 0.6667, 0.4895], ["Si", 0.0, 0.1667, 0.4895], ["C", 0.1667, 0.6667, 0.4757], ["C", 0.3333, 0.0, 0.4757], ["C", 0.1667, 0.1667, 0.4757], ["C", 0.3333, 0.5, 0.4757], ["C", 0.5, 0.8333, 0.4757], ["C", 0.5, 0.3333, 0.4757], ["C", 0.6667, 0.6667, 0.4757], ["C", 0.8333, 0.0, 0.4757], ["C", 0.6667, 0.1667, 0.4757], ["C", 0.8333, 0.5, 0.4757], ["C", 0.0, 0.8333, 0.4757], ["C", 0.0, 0.3333, 0.4757], ["Si", 0.1667, 0.6667, 0.4344], ["Si", 0.3333, 0.0, 0.4344], ["Si", 0.1667, 0.1667, 0.4344], ["Si", 0.3333, 0.5, 0.4344], ["Si", 0.5, 0.8333, 0.4344], ["Si", 0.5, 0.3333, 0.4344], ["Si", 0.6667, 0.6667, 0.4344], ["Si", 0.8333, 0.0, 0.4344], ["Si", 0.6667, 0.1667, 0.4344], ["Si", 0.8333, 0.5, 0.4344], ["Si", 0.0, 0.8333, 0.4344], ["Si", 0.0, 0.3333, 0.4344], ["C", 1.0, 0.5, 0.4208], ["C", 0.1667, 0.8333, 0.4208], ["C", 0.0, 0.0, 0.4208], ["C", 0.1667, 0.3333, 0.4208], ["C", 0.3333, 0.6667, 0.4208], ["C", 0.3333, 0.1667, 0.4208], ["C", 0.5, 0.5, 0.4208], ["C", 0.6667, 0.8333, 0.4208], ["C", 0.5, 1.0, 0.4208], ["C", 0.6667, 0.3333, 0.4208], ["C", 0.8333, 0.6667, 0.4208], ["C", 0.8333, 0.1667, 0.4208], ["Si", 1.0, 0.5, 0.3793], ["Si", 0.1667, 0.8333, 0.3793], ["Si", 0.0, 0.0, 0.3793], ["Si", 0.1667, 0.3333, 0.3793], ["Si", 0.3333, 0.6667, 0.3793], ["Si", 0.3333, 0.1667, 0.3793], ["Si", 0.5, 0.5, 0.3793], ["Si", 0.6667, 0.8333, 0.3793], ["Si", 0.5, 1.0, 0.3793], ["Si", 0.6667, 0.3333, 0.3793], ["Si", 0.8333, 0.6667, 0.3793], ["Si", 0.8333, 0.1667, 0.3793], ["C", 0.1667, 0.6667, 0.3655], ["C", 0.3333, 0.0, 0.3655], ["C", 0.1667, 0.1667, 0.3655], ["C", 0.3333, 0.5, 0.3655], ["C", 0.5, 0.8333, 0.3655], ["C", 0.5, 0.3333, 0.3655], ["C", 0.6667, 0.6667, 0.3655], ["C", 0.8333, 0.0, 0.3655], ["C", 0.6667, 0.1667, 0.3655], ["C", 0.8333, 0.5, 0.3655], ["C", 0.0, 0.8333, 0.3655], ["C", 0.0, 0.3333, 0.3655], ["H", 0.1667, 0.6667, 0.3421], ["H", 0.3333, 0.0, 0.3421], ["H", 0.1667, 0.1667, 0.3421], ["H", 0.3333, 0.5, 0.3421], ["H", 0.5, 0.8333, 0.3421], ["H", 0.5, 0.3333, 0.3421], ["H", 0.6667, 0.6667, 0.3421], ["H", 0.8333, 0.0, 0.3421], ["H", 0.6667, 0.1667, 0.3421], ["H", 0.8333, 0.5, 0.3421], ["H", 0.0, 0.8333, 0.3421], ["H", 0.0, 0.3333, 0.3421], ["Si", 0.9984, 0.5014, 0.001], ["Si", 0.1648, 0.8356, 0.0008], ["Si", 0.9986, 0.0013, 0.0014], ["Si", 0.1646, 0.3381, 0.9974], ["Si", 0.3293, 0.6649, 0.9988], ["Si", 0.3313, 0.168, 0.0013], ["Si", 0.5022, 0.5043, 0.0001], ["Si", 0.6669, 0.8331, 0.9997], ["Si", 0.4985, 0.0064, 0.9986], ["Si", 0.6641, 0.3353, 1.0], ["Si", 0.8319, 0.6693, 0.0007], ["Si", 0.8297, 0.1631, 0.9992], ["C", 0.1659, 0.6689, 0.014], ["C", 0.3316, 0.0009, 0.0142], ["C", 0.1649, 0.1708, 0.0129], ["C", 0.3322, 0.5003, 0.013], ["C", 0.4982, 0.8356, 0.0114], ["C", 0.4988, 0.3355, 0.0141], ["C", 0.6662, 0.6688, 0.0148], ["C", 0.8313, 0.9997, 0.0144], ["C", 0.6666, 0.169, 0.0132], ["C", 0.8312, 0.5012, 0.0135], ["C", 0.9992, 0.8349, 0.0143], ["C", 0.9971, 0.3321, 0.013], ["Si", 0.167, 0.6672, 0.0551], ["Si", 0.3333, 0.9999, 0.0552], ["Si", 0.1664, 0.1682, 0.0548], ["Si", 0.3329, 0.4997, 0.0545], ["Si", 0.4995, 0.8337, 0.0541], ["Si", 0.5, 0.334, 0.0552], ["Si", 0.6665, 0.6671, 0.0554], ["Si", 0.8328, 0.9999, 0.0552], ["Si", 0.6669, 0.1671, 0.0547], ["Si", 0.8326, 0.4999, 0.055], ["Si", 0.9997, 0.8335, 0.0554], ["Si", 0.9996, 0.3327, 0.0546], ["C", 0.1667, 0.5, 0.0688], ["C", 0.3333, 0.8333, 0.0688], ["C", 0.1667, 1.0, 0.0688], ["C", 0.3333, 0.3333, 0.0688], ["C", 0.5, 0.6667, 0.0688], ["C", 0.5, 0.1667, 0.0688], ["C", 0.6667, 0.5, 0.0688], ["C", 0.8333, 0.8333, 0.0688], ["C", 0.6667, 1.0, 0.0688], ["C", 0.8333, 0.3333, 0.0688], ["C", 0.0, 0.6667, 0.0688], ["C", 0.0, 0.1667, 0.0688], ["Si", 0.1667, 0.5, 0.1102], ["Si", 0.3333, 0.8333, 0.1102], ["Si", 0.1667, 1.0, 0.1102], ["Si", 0.3333, 0.3333, 0.1102], ["Si", 0.5, 0.6667, 0.1102], ["Si", 0.5, 0.1667, 0.1102], ["Si", 0.6667, 0.5, 0.1102], ["Si", 0.8333, 0.8333, 0.1102], ["Si", 0.6667, 1.0, 0.1102], ["Si", 0.8333, 0.3333, 0.1102], ["Si", 0.0, 0.6667, 0.1102], ["Si", 0.0, 0.1667, 0.1102], ["C", 0.1667, 0.6667, 0.124], ["C", 0.3333, 0.0, 0.124], ["C", 0.1667, 0.1667, 0.124], ["C", 0.3333, 0.5, 0.124], ["C", 0.5, 0.8333, 0.124], ["C", 0.5, 0.3333, 0.124], ["C", 0.6667, 0.6667, 0.124], ["C", 0.8333, 0.0, 0.124], ["C", 0.6667, 0.1667, 0.124], ["C", 0.8333, 0.5, 0.124], ["C", 0.0, 0.8333, 0.124], ["C", 0.0, 0.3333, 0.124], ["Si", 0.1667, 0.6667, 0.1653], ["Si", 0.3333, 0.0, 0.1653], ["Si", 0.1667, 0.1667, 0.1653], ["Si", 0.3333, 0.5, 0.1653], ["Si", 0.5, 0.8333, 0.1653], ["Si", 0.5, 0.3333, 0.1653], ["Si", 0.6667, 0.6667, 0.1653], ["Si", 0.8333, 0.0, 0.1653], ["Si", 0.6667, 0.1667, 0.1653], ["Si", 0.8333, 0.5, 0.1653], ["Si", 0.0, 0.8333, 0.1653], ["Si", 0.0, 0.3333, 0.1653], ["C", 1.0, 0.5, 0.179], ["C", 0.1667, 0.8333, 0.179], ["C", 0.0, 0.0, 0.179], ["C", 0.1667, 0.3333, 0.179], ["C", 0.3333, 0.6667, 0.179], ["C", 0.3333, 0.1667, 0.179], ["C", 0.5, 0.5, 0.179], ["C", 0.6667, 0.8333, 0.179], ["C", 0.5, 1.0, 0.179], ["C", 0.6667, 0.3333, 0.179], ["C", 0.8333, 0.6667, 0.179], ["C", 0.8333, 0.1667, 0.179], ["Si", 1.0, 0.5, 0.2204], ["Si", 0.1667, 0.8333, 0.2204], ["Si", 0.0, 0.0, 0.2204], ["Si", 0.1667, 0.3333, 0.2204], ["Si", 0.3333, 0.6667, 0.2204], ["Si", 0.3333, 0.1667, 0.2204], ["Si", 0.5, 0.5, 0.2204], ["Si", 0.6667, 0.8333, 0.2204], ["Si", 0.5, 1.0, 0.2204], ["Si", 0.6667, 0.3333, 0.2204], ["Si", 0.8333, 0.6667, 0.2204], ["Si", 0.8333, 0.1667, 0.2204], ["C", 0.1667, 0.6667, 0.2342], ["C", 0.3333, 0.0, 0.2342], ["C", 0.1667, 0.1667, 0.2342], ["C", 0.3333, 0.5, 0.2342], ["C", 0.5, 0.8333, 0.2342], ["C", 0.5, 0.3333, 0.2342], ["C", 0.6667, 0.6667, 0.2342], ["C", 0.8333, 0.0, 0.2342], ["C", 0.6667, 0.1667, 0.2342], ["C", 0.8333, 0.5, 0.2342], ["C", 0.0, 0.8333, 0.2342], ["C", 0.0, 0.3333, 0.2342], ["H", 0.1667, 0.6667, 0.2576], ["H", 0.3333, 0.0, 0.2576], ["H", 0.1667, 0.1667, 0.2576], ["H", 0.3333, 0.5, 0.2576], ["H", 0.5, 0.8333, 0.2576], ["H", 0.5, 0.3333, 0.2576], ["H", 0.6667, 0.6667, 0.2576], ["H", 0.8333, 0.0, 0.2576], ["H", 0.6667, 0.1667, 0.2576], ["H", 0.8333, 0.5, 0.2576], ["H", 0.0, 0.8333, 0.2576], ["H", 0.0, 0.3333, 0.2576], ["O", 0.1523, 0.0389, 0.812], ["O", 0.3346, 0.8049, 0.7576], ["O", 0.3678, 0.5742, 0.7738], ["O", 0.305, 0.6423, 0.9636], ["Ta", 0.0891, 0.1881, 0.8237], ["O", 0.5059, 0.8945, 0.6899], ["Ta", 0.5082, 0.9719, 0.7701], ["Ta", 0.5275, 0.0441, 0.8849], ["O", 0.4108, 0.0566, 0.7954], ["O", 0.7951, 0.8363, 0.9169], ["O", 0.726, 0.1164, 0.7925], ["O", 0.6801, 0.8414, 0.6351], ["O", 0.1572, 0.3556, 0.9614], ["O", 0.373, 0.9906, 0.9144], ["O", 0.8217, 0.1341, 0.9634], ["O", 0.8148, 0.6679, 0.6352], ["Ta", 0.8672, 0.0117, 0.9389], ["Ta", 0.6978, 0.9769, 0.8251], ["Ta", 0.2232, 0.6336, 0.7804], ["Zr", 0.0617, 0.8496, 0.7903], ["O", 0.2004, 0.1815, 0.6932], ["O", 0.663, 0.0838, 0.8522], ["O", 0.0304, 0.2548, 0.7899], ["O", 0.541, 0.091, 0.7381], ["Ta", 0.8833, 0.5414, 0.8924], ["O", 0.797, 0.3996, 0.7909], ["Ta", 0.1765, 0.5138, 0.6646], ["Ta", 0.1449, 0.5119, 0.9378], ["O", 0.3109, 0.4747, 0.6823], ["O", 0.1567, 0.8438, 0.9647], ["Ta", 0.4065, 0.5123, 0.8097], ["O", 0.3268, 0.187, 0.6355], ["O", 0.3023, 0.9742, 0.6899], ["Ta", 0.8884, 0.2938, 0.7732], ["Ta", 0.7342, 0.5001, 0.8151], ["O", 0.7835, 0.5072, 0.8541], ["O", 0.1865, 0.3514, 0.636], ["O", 0.8697, 0.6923, 0.8025], ["O", 0.8995, 0.0276, 0.824], ["O", 0.8267, 0.6733, 0.9652], ["O", 0.8035, 0.9969, 0.6913], ["O", 0.3379, 0.1682, 0.9658], ["O", 0.8373, 0.2139, 0.7378], ["O", 0.0434, 0.5642, 0.8626], ["Ta", 0.6781, 0.6515, 0.9376], ["O", 0.5192, 0.6215, 0.9109], ["O", 0.485, 0.9883, 0.6355], ["O", 0.3012, 0.3101, 0.8069], ["O", 0.0811, 0.3186, 0.8495], ["O", 0.5054, 0.4891, 0.6355], ["Ta", 0.8236, 0.8744, 0.6652], ["O", 0.9954, 0.0025, 0.9652], ["O", 0.7233, 0.5328, 0.9135], ["O", 0.8314, 0.1948, 0.6349], ["O", 0.347, 0.7259, 0.8694], ["O", 0.2049, 0.4436, 0.9007], ["O", 0.012, 0.4946, 0.6352], ["O", 0.9503, 0.4408, 0.9136], ["Ta", 0.3689, 0.1494, 0.8258], ["O", 0.9736, 0.9918, 0.6362], ["Zr", 0.141, 0.9828, 0.7083], ["O", 0.1579, 0.7438, 0.8017], ["O", 0.4206, 0.5461, 0.852], ["O", 0.9732, 0.8596, 0.6861], ["O", 0.2359, 0.5548, 0.8192], ["O", 0.6278, 0.2102, 0.906], ["O", 0.6442, 0.3298, 0.9639], ["O", 0.5266, 0.8542, 0.805], ["O", 0.1924, 0.8395, 0.6359], ["O", 0.497, 0.0369, 0.9637], ["O", 0.9873, 0.1445, 0.9117], ["O", 0.0889, 0.9141, 0.7496], ["Ta", 0.1702, 0.8575, 0.9241], ["O", 0.5956, 0.5596, 0.8026], ["O", 0.5049, 0.369, 0.6833], ["O", 0.6926, 0.1916, 0.6874], ["O", 0.6697, 0.8189, 0.8509], ["O", 0.5779, 0.9088, 0.8988], ["O", 0.6867, 0.3568, 0.6354], ["O", 0.8148, 0.4897, 0.6814], ["Ta", 0.4911, 0.1922, 0.94], ["O", 0.0546, 0.4936, 0.7631], ["O", 0.6327, 0.9205, 0.7477], ["O", 0.5266, 0.5242, 0.9646], ["Ta", 0.3439, 0.864, 0.6646], ["O", 0.2295, 0.1883, 0.8569], ["O", 0.0081, 0.5066, 0.9656], ["Ta", 0.5197, 0.7245, 0.8786], ["Ta", 0.8292, 0.3292, 0.6637], ["O", 0.403, 0.2707, 0.9143], ["O", 0.0044, 0.3742, 0.6835], ["Ta", 0.6744, 0.5225, 0.6644], ["O", 0.3236, 0.6709, 0.6357], ["O", 0.6895, 0.6852, 0.6825], ["O", 0.1439, 0.0133, 0.9122], ["O", 0.202, 0.6945, 0.9189], ["O", 0.5455, 0.3175, 0.8255], ["O", 0.3934, 0.0474, 0.8563], ["O", 0.9976, 0.7356, 0.9014], ["Ta", 0.6604, 0.0298, 0.7128], ["Ta", 0.3255, 0.3144, 0.6659], ["O", 0.2127, 0.6806, 0.6844], ["Zr", 0.2055, 0.2155, 0.8997], ["Ta", 0.189, 0.5264, 0.8626], ["O", 0.6836, 0.8307, 0.9639]]}, "structure_after_r2scan": {"lattice_angstrom": [[9.228, 5.328, 0.0], [-9.228, 5.328, 0.0], [0.0, 0.0, 45.692]], "sites_fractional": [["Si", 0.0027, 0.5003, 0.5993], ["Si", 0.1694, 0.8343, 0.6003], ["Si", 0.9963, 0.999, 0.6004], ["Si", 0.1681, 0.3339, 0.5996], ["Si", 0.3333, 0.6674, 0.5994], ["Si", 0.332, 0.1678, 0.5997], ["Si", 0.5013, 0.4992, 0.5996], ["Si", 0.6673, 0.8341, 0.5997], ["Si", 0.4987, 0.9996, 0.5996], ["Si", 0.6681, 0.3347, 0.5992], ["Si", 0.832, 0.6674, 0.5996], ["Si", 0.833, 0.1691, 0.5994], ["C", 0.1672, 0.6673, 0.5858], ["C", 0.3333, 0.002, 0.5862], ["C", 0.1643, 0.1657, 0.5865], ["C", 0.3348, 0.5009, 0.5864], ["C", 0.5002, 0.8333, 0.5863], ["C", 0.5006, 0.3329, 0.5859], ["C", 0.6659, 0.6667, 0.5857], ["C", 0.8325, 0.0019, 0.586], ["C", 0.6653, 0.1669, 0.5862], ["C", 0.8355, 0.5017, 0.5863], ["C", 0.0009, 0.8336, 0.5871], ["C", 0.0019, 0.3338, 0.5858], ["Si", 0.1665, 0.6667, 0.5447], ["Si", 0.3332, 0.0005, 0.5449], ["Si", 0.1657, 0.1661, 0.5449], ["Si", 0.3337, 0.5003, 0.5448], ["Si", 0.5, 0.8331, 0.5448], ["Si", 0.5001, 0.3329, 0.5447], ["Si", 0.6662, 0.6665, 0.5447], ["Si", 0.8332, 0.0005, 0.5448], ["Si", 0.6659, 0.1664, 0.5447], ["Si", 0.8339, 0.5005, 0.5448], ["Si", 0.0003, 0.8333, 0.5452], ["Si", 0.0005, 0.3332, 0.5446], ["C", 0.1667, 0.5, 0.531], ["C", 0.3333, 0.8333, 0.531], ["C", 0.1667, 1.0, 0.531], ["C", 0.3333, 0.3333, 0.531], ["C", 0.5, 0.6667, 0.531], ["C", 0.5, 0.1667, 0.531], ["C", 0.6667, 0.5, 0.531], ["C", 0.8333, 0.8333, 0.531], ["C", 0.6667, 1.0, 0.531], ["C", 0.8333, 0.3333, 0.531], ["C", 0.0, 0.6667, 0.531], ["C", 0.0, 0.1667, 0.531], ["Si", 0.1667, 0.5, 0.4895], ["Si", 0.3333, 0.8333, 0.4895], ["Si", 0.1667, 1.0, 0.4895], ["Si", 0.3333, 0.3333, 0.4895], ["Si", 0.5, 0.6667, 0.4895], ["Si", 0.5, 0.1667, 0.4895], ["Si", 0.6667, 0.5, 0.4895], ["Si", 0.8333, 0.8333, 0.4895], ["Si", 0.6667, 1.0, 0.4895], ["Si", 0.8333, 0.3333, 0.4895], ["Si", 0.0, 0.6667, 0.4895], ["Si", 0.0, 0.1667, 0.4895], ["C", 0.1667, 0.6667, 0.4757], ["C", 0.3333, 0.0, 0.4757], ["C", 0.1667, 0.1667, 0.4757], ["C", 0.3333, 0.5, 0.4757], ["C", 0.5, 0.8333, 0.4757], ["C", 0.5, 0.3333, 0.4757], ["C", 0.6667, 0.6667, 0.4757], ["C", 0.8333, 0.0, 0.4757], ["C", 0.6667, 0.1667, 0.4757], ["C", 0.8333, 0.5, 0.4757], ["C", 0.0, 0.8333, 0.4757], ["C", 0.0, 0.3333, 0.4757], ["Si", 0.1667, 0.6667, 0.4344], ["Si", 0.3333, 0.0, 0.4344], ["Si", 0.1667, 0.1667, 0.4344], ["Si", 0.3333, 0.5, 0.4344], ["Si", 0.5, 0.8333, 0.4344], ["Si", 0.5, 0.3333, 0.4344], ["Si", 0.6667, 0.6667, 0.4344], ["Si", 0.8333, 0.0, 0.4344], ["Si", 0.6667, 0.1667, 0.4344], ["Si", 0.8333, 0.5, 0.4344], ["Si", 0.0, 0.8333, 0.4344], ["Si", 0.0, 0.3333, 0.4344], ["C", 1.0, 0.5, 0.4208], ["C", 0.1667, 0.8333, 0.4208], ["C", 0.0, 0.0, 0.4208], ["C", 0.1667, 0.3333, 0.4208], ["C", 0.3333, 0.6667, 0.4208], ["C", 0.3333, 0.1667, 0.4208], ["C", 0.5, 0.5, 0.4208], ["C", 0.6667, 0.8333, 0.4208], ["C", 0.5, 1.0, 0.4208], ["C", 0.6667, 0.3333, 0.4208], ["C", 0.8333, 0.6667, 0.4208], ["C", 0.8333, 0.1667, 0.4208], ["Si", 1.0, 0.5, 0.3793], ["Si", 0.1667, 0.8333, 0.3793], ["Si", 0.0, 0.0, 0.3793], ["Si", 0.1667, 0.3333, 0.3793], ["Si", 0.3333, 0.6667, 0.3793], ["Si", 0.3333, 0.1667, 0.3793], ["Si", 0.5, 0.5, 0.3793], ["Si", 0.6667, 0.8333, 0.3793], ["Si", 0.5, 1.0, 0.3793], ["Si", 0.6667, 0.3333, 0.3793], ["Si", 0.8333, 0.6667, 0.3793], ["Si", 0.8333, 0.1667, 0.3793], ["C", 0.1667, 0.6667, 0.3655], ["C", 0.3333, 0.0, 0.3655], ["C", 0.1667, 0.1667, 0.3655], ["C", 0.3333, 0.5, 0.3655], ["C", 0.5, 0.8333, 0.3655], ["C", 0.5, 0.3333, 0.3655], ["C", 0.6667, 0.6667, 0.3655], ["C", 0.8333, 0.0, 0.3655], ["C", 0.6667, 0.1667, 0.3655], ["C", 0.8333, 0.5, 0.3655], ["C", 0.0, 0.8333, 0.3655], ["C", 0.0, 0.3333, 0.3655], ["H", 0.1667, 0.6667, 0.3421], ["H", 0.3333, 0.0, 0.3421], ["H", 0.1667, 0.1667, 0.3421], ["H", 0.3333, 0.5, 0.3421], ["H", 0.5, 0.8333, 0.3421], ["H", 0.5, 0.3333, 0.3421], ["H", 0.6667, 0.6667, 0.3421], ["H", 0.8333, 0.0, 0.3421], ["H", 0.6667, 0.1667, 0.3421], ["H", 0.8333, 0.5, 0.3421], ["H", 0.0, 0.8333, 0.3421], ["H", 0.0, 0.3333, 0.3421], ["Si", 0.9996, 0.4989, 0.0011], ["Si", 0.1657, 0.8329, 0.0005], ["Si", 0.9998, 0.9989, 0.0016], ["Si", 0.1656, 0.3352, 0.9985], ["Si", 0.3299, 0.662, 0.9991], ["Si", 0.3327, 0.1663, 0.0011], ["Si", 0.5034, 0.5026, 0.0003], ["Si", 0.6678, 0.8307, 0.9998], ["Si", 0.499, 0.0033, 0.9989], ["Si", 0.6643, 0.3324, 1.0], ["Si", 0.8331, 0.6668, 0.0009], ["Si", 0.8308, 0.1607, 0.9993], ["C", 0.1666, 0.6671, 0.0139], ["C", 0.3319, 0.9987, 0.014], ["C", 0.1662, 0.1684, 0.013], ["C", 0.3337, 0.4985, 0.0133], ["C", 0.4989, 0.8332, 0.0113], ["C", 0.4995, 0.3337, 0.014], ["C", 0.6675, 0.667, 0.0149], ["C", 0.8325, 0.9977, 0.0144], ["C", 0.6674, 0.1667, 0.0131], ["C", 0.832, 0.4986, 0.0133], ["C", 0.0005, 0.8329, 0.0141], ["C", 0.9975, 0.33, 0.0133], ["Si", 0.167, 0.667, 0.0551], ["Si", 0.3331, 0.9994, 0.0551], ["Si", 0.1667, 0.1676, 0.0549], ["Si", 0.3332, 0.4994, 0.0547], ["Si", 0.4996, 0.8332, 0.0541], ["Si", 0.5, 0.3336, 0.0551], ["Si", 0.6667, 0.6669, 0.0554], ["Si", 0.8329, 0.9994, 0.0553], ["Si", 0.667, 0.1667, 0.0547], ["Si", 0.8326, 0.4992, 0.055], ["Si", 1.0, 0.8331, 0.0554], ["Si", 0.9993, 0.3322, 0.0547], ["C", 0.1667, 0.5, 0.0688], ["C", 0.3333, 0.8333, 0.0688], ["C", 0.1667, 1.0, 0.0688], ["C", 0.3333, 0.3333, 0.0688], ["C", 0.5, 0.6667, 0.0688], ["C", 0.5, 0.1667, 0.0688], ["C", 0.6667, 0.5, 0.0688], ["C", 0.8333, 0.8333, 0.0688], ["C", 0.6667, 1.0, 0.0688], ["C", 0.8333, 0.3333, 0.0688], ["C", 0.0, 0.6667, 0.0688], ["C", 0.0, 0.1667, 0.0688], ["Si", 0.1667, 0.5, 0.1102], ["Si", 0.3333, 0.8333, 0.1102], ["Si", 0.1667, 1.0, 0.1102], ["Si", 0.3333, 0.3333, 0.1102], ["Si", 0.5, 0.6667, 0.1102], ["Si", 0.5, 0.1667, 0.1102], ["Si", 0.6667, 0.5, 0.1102], ["Si", 0.8333, 0.8333, 0.1102], ["Si", 0.6667, 1.0, 0.1102], ["Si", 0.8333, 0.3333, 0.1102], ["Si", 0.0, 0.6667, 0.1102], ["Si", 0.0, 0.1667, 0.1102], ["C", 0.1667, 0.6667, 0.124], ["C", 0.3333, 0.0, 0.124], ["C", 0.1667, 0.1667, 0.124], ["C", 0.3333, 0.5, 0.124], ["C", 0.5, 0.8333, 0.124], ["C", 0.5, 0.3333, 0.124], ["C", 0.6667, 0.6667, 0.124], ["C", 0.8333, 0.0, 0.124], ["C", 0.6667, 0.1667, 0.124], ["C", 0.8333, 0.5, 0.124], ["C", 0.0, 0.8333, 0.124], ["C", 0.0, 0.3333, 0.124], ["Si", 0.1667, 0.6667, 0.1653], ["Si", 0.3333, 0.0, 0.1653], ["Si", 0.1667, 0.1667, 0.1653], ["Si", 0.3333, 0.5, 0.1653], ["Si", 0.5, 0.8333, 0.1653], ["Si", 0.5, 0.3333, 0.1653], ["Si", 0.6667, 0.6667, 0.1653], ["Si", 0.8333, 0.0, 0.1653], ["Si", 0.6667, 0.1667, 0.1653], ["Si", 0.8333, 0.5, 0.1653], ["Si", 0.0, 0.8333, 0.1653], ["Si", 0.0, 0.3333, 0.1653], ["C", 1.0, 0.5, 0.179], ["C", 0.1667, 0.8333, 0.179], ["C", 0.0, 0.0, 0.179], ["C", 0.1667, 0.3333, 0.179], ["C", 0.3333, 0.6667, 0.179], ["C", 0.3333, 0.1667, 0.179], ["C", 0.5, 0.5, 0.179], ["C", 0.6667, 0.8333, 0.179], ["C", 0.5, 1.0, 0.179], ["C", 0.6667, 0.3333, 0.179], ["C", 0.8333, 0.6667, 0.179], ["C", 0.8333, 0.1667, 0.179], ["Si", 1.0, 0.5, 0.2204], ["Si", 0.1667, 0.8333, 0.2204], ["Si", 0.0, 0.0, 0.2204], ["Si", 0.1667, 0.3333, 0.2204], ["Si", 0.3333, 0.6667, 0.2204], ["Si", 0.3333, 0.1667, 0.2204], ["Si", 0.5, 0.5, 0.2204], ["Si", 0.6667, 0.8333, 0.2204], ["Si", 0.5, 1.0, 0.2204], ["Si", 0.6667, 0.3333, 0.2204], ["Si", 0.8333, 0.6667, 0.2204], ["Si", 0.8333, 0.1667, 0.2204], ["C", 0.1667, 0.6667, 0.2342], ["C", 0.3333, 0.0, 0.2342], ["C", 0.1667, 0.1667, 0.2342], ["C", 0.3333, 0.5, 0.2342], ["C", 0.5, 0.8333, 0.2342], ["C", 0.5, 0.3333, 0.2342], ["C", 0.6667, 0.6667, 0.2342], ["C", 0.8333, 0.0, 0.2342], ["C", 0.6667, 0.1667, 0.2342], ["C", 0.8333, 0.5, 0.2342], ["C", 0.0, 0.8333, 0.2342], ["C", 0.0, 0.3333, 0.2342], ["H", 0.1667, 0.6667, 0.2576], ["H", 0.3333, 0.0, 0.2576], ["H", 0.1667, 0.1667, 0.2576], ["H", 0.3333, 0.5, 0.2576], ["H", 0.5, 0.8333, 0.2576], ["H", 0.5, 0.3333, 0.2576], ["H", 0.6667, 0.6667, 0.2576], ["H", 0.8333, 0.0, 0.2576], ["H", 0.6667, 0.1667, 0.2576], ["H", 0.8333, 0.5, 0.2576], ["H", 0.0, 0.8333, 0.2576], ["H", 0.0, 0.3333, 0.2576], ["O", 0.1503, 0.0036, 0.81], ["O", 0.3372, 0.7713, 0.7568], ["O", 0.3822, 0.5512, 0.7746], ["O", 0.3067, 0.6358, 0.9639], ["Ta", 0.0917, 0.1479, 0.8229], ["O", 0.5063, 0.8819, 0.6886], ["Ta", 0.5111, 0.9388, 0.769], ["Ta", 0.5329, 0.0301, 0.8849], ["O", 0.3989, 0.0153, 0.7935], ["O", 0.7969, 0.8283, 0.9174], ["O", 0.7329, 0.0874, 0.7921], ["O", 0.6797, 0.8359, 0.6353], ["O", 0.1579, 0.3492, 0.9625], ["O", 0.375, 0.9796, 0.9139], ["O", 0.8243, 0.1303, 0.9635], ["O", 0.8147, 0.6662, 0.6356], ["Ta", 0.8686, 0.006, 0.9395], ["Ta", 0.7011, 0.9563, 0.8259], ["Ta", 0.2296, 0.5999, 0.78], ["Zr", 0.0757, 0.8171, 0.7879], ["O", 0.1985, 0.171, 0.6928], ["O", 0.6783, 0.0688, 0.8537], ["O", 0.0339, 0.2221, 0.7905], ["O", 0.5446, 0.0684, 0.7388], ["Ta", 0.8813, 0.5222, 0.8922], ["O", 0.8105, 0.3715, 0.7914], ["Ta", 0.1743, 0.508, 0.6645], ["Ta", 0.1471, 0.5004, 0.9387], ["O", 0.3063, 0.4668, 0.6828], ["O", 0.1604, 0.8372, 0.9639], ["Ta", 0.4104, 0.4773, 0.8098], ["O", 0.3254, 0.1818, 0.6355], ["O", 0.3083, 0.97, 0.6889], ["Ta", 0.8952, 0.265, 0.7728], ["Ta", 0.743, 0.4746, 0.8142], ["O", 0.7777, 0.4902, 0.8539], ["O", 0.1843, 0.3468, 0.636], ["O", 0.8819, 0.663, 0.8005], ["O", 0.9, 0.9961, 0.8252], ["O", 0.8304, 0.6694, 0.9653], ["O", 0.8057, 0.9821, 0.6907], ["O", 0.3411, 0.1663, 0.9654], ["O", 0.8412, 0.1852, 0.7375], ["O", 0.0234, 0.5092, 0.8609], ["Ta", 0.6821, 0.6448, 0.9377], ["O", 0.5204, 0.6028, 0.9104], ["O", 0.4862, 0.986, 0.6353], ["O", 0.308, 0.2758, 0.8057], ["O", 0.0954, 0.2739, 0.8525], ["O", 0.5038, 0.4851, 0.6356], ["Ta", 0.826, 0.8605, 0.6638], ["O", 0.9983, 0.9981, 0.9653], ["O", 0.7292, 0.5236, 0.9144], ["O", 0.8304, 0.1891, 0.6348], ["O", 0.3313, 0.6837, 0.867], ["O", 0.2033, 0.4259, 0.901], ["O", 0.0093, 0.4899, 0.6355], ["O", 0.9549, 0.4314, 0.9146], ["Ta", 0.3738, 0.119, 0.8241], ["O", 0.9756, 0.987, 0.636], ["Zr", 0.144, 0.9714, 0.7074], ["O", 0.1648, 0.706, 0.8022], ["O", 0.4266, 0.5156, 0.8515], ["O", 0.9778, 0.8485, 0.6851], ["O", 0.2303, 0.5059, 0.8183], ["O", 0.6318, 0.1969, 0.9067], ["O", 0.6435, 0.3235, 0.9637], ["O", 0.5269, 0.8347, 0.806], ["O", 0.191, 0.8356, 0.6358], ["O", 0.497, 0.0307, 0.9636], ["O", 0.9921, 0.1329, 0.9121], ["O", 0.0996, 0.888, 0.748], ["Ta", 0.1743, 0.8425, 0.9233], ["O", 0.6017, 0.5281, 0.8027], ["O", 0.5008, 0.361, 0.6835], ["O", 0.6963, 0.18, 0.688], ["O", 0.6656, 0.7956, 0.8517], ["O", 0.5594, 0.8785, 0.8975], ["O", 0.6846, 0.3509, 0.6355], ["O", 0.8083, 0.478, 0.6819], ["Ta", 0.4923, 0.1834, 0.94], ["O", 0.0641, 0.4602, 0.7619], ["O", 0.6325, 0.8924, 0.7458], ["O", 0.5291, 0.5214, 0.9649], ["Ta", 0.3428, 0.8561, 0.6631], ["O", 0.2378, 0.1465, 0.8546], ["O", 0.011, 0.5017, 0.9656], ["Ta", 0.5098, 0.6946, 0.8775], ["Ta", 0.8272, 0.3212, 0.6636], ["O", 0.3986, 0.2522, 0.9125], ["O", 0.0023, 0.3679, 0.6836], ["Ta", 0.67, 0.5126, 0.6643], ["O", 0.3227, 0.6672, 0.6357], ["O", 0.6893, 0.6753, 0.683], ["O", 0.1397, 0.9929, 0.9103], ["O", 0.2089, 0.6838, 0.9186], ["O", 0.5539, 0.2812, 0.8227], ["O", 0.4024, 0.0182, 0.8548], ["O", 0.0053, 0.7157, 0.8983], ["Ta", 0.6612, 0.0116, 0.7112], ["Ta", 0.3214, 0.3069, 0.6657], ["O", 0.2098, 0.6748, 0.6841], ["Zr", 0.2033, 0.1922, 0.8965], ["Ta", 0.1784, 0.4863, 0.8618], ["O", 0.6858, 0.8267, 0.9639]]}, "definitions": "The barrier for holes is the channel's valence edge less the insulator's, and that for electrons is the insulator's conduction edge less the channel's. By our own rule, the glass's valence edge passes over one filled level for every 20 anions, which in oxides usually puts it 0.2 to 0.7 eV under the highest, and with nitrogen can put it further. Its conduction edge passes over up to as many empty levels that are spread over fewer than ten atoms.", "notes_on_the_results": {"known_limit": "Against 12 measured cases on GaN and SiC, ten of this method's conduction edges were within about 0.8 eV, as often high as low. MgO's was about 3 eV too low, and that of an oxide of Al and Ti 1.5 eV too high. So a change in the barrier for electrons between insulators was no better than predicting none. "}, "run_times": ["r²SCAN and HSE06 on the channel's crystal (8 atoms): 8 s on 16 vCPUs (Intel Xeon).", "melt, quench and vibrations of the glass with PET-MAD, 6 runs (100 atoms): 765 to 1,054 s each on 4 vCPUs (Intel Xeon).", "r²SCAN relaxation of the glass in the DFT code, 6 runs (100 atoms): 142 to 385 s each on 16 vCPUs (AMD EPYC, Intel Xeon).", "levels of the glass in the DFT code, once with HSE06 and twice with dielectric-dependent PBE0, 6 runs (100 atoms): 244 to 753 s each on 16 vCPUs (AMD EPYC, Intel Xeon).", "melt and quench of the insulator on the channel with PET-MAD, 10 runs (273 atoms): 821 to 1,779 s each on 16 vCPUs (AMD EPYC, Intel Xeon).", "r²SCAN relaxation of the stack in the DFT code, 10 runs (369 atoms): 221 to 533 s each on 16 vCPUs (AMD EPYC, Intel Xeon)."]}